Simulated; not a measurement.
{"formula": "Li2HgCdF6", "space_group": "Cm", "property": "spin–orbit splittings at the band edges", "method": {"name": "r²SCAN with spin–orbit coupling", "program": "dft", "known_error": "In our tests on 11 semiconductors with no atom heavier than tellurium, r²SCAN's split-off energies were typically 5% under the measured ones (in Carrier and Wei, arXiv:cond-mat/0403409), while its gaps are usually too narrow, and its spin splittings have had only one test against measurement (Sakano et al., arXiv:1205.3005)."}, "notes": ["The bands, and so the gap, were made self-consistent with spin–orbit coupling, with no atom moved.", "Coordinates of k are in the reciprocal axes of the conventional cell.", "The remaining notes are on the crystal's structure and ground state.", "The gap of a halide in r²SCAN is typically 25 to 35% too narrow, by our tests.", "With spin–orbit coupling a gap in r²SCAN is usually too narrow, so it needn't be nearer the real one than the gap without."], "structure": {"cell": {"a": 7.535, "b": 7.729, "c": 5.338, "beta": 134.54}, "sites": [["Li", "4b", 0, 0.2467, 0], ["Hg", "2a", 0.4884, 0, 0.5052], ["Cd", "2a", 0.9802, 0, 0.4555], ["F", "2a", 0.0192, 0, 0.8936], ["F", "2a", 0.5374, 0, 0.1549], ["F", "4b", 0.2442, 0.182, 0.5097], ["F", "4b", 0.2505, 0.3124, 1.0011]], "relaxed_in": "r²SCAN", "starting_structure": "a calculated one from the Alexandria database"}, "values": {"r²SCAN_gap_without_the_coupling_eV": 3.12, "r²SCAN_gap_with_the_coupling_eV": 2.99, "valence_top_at": "near k = (0.17, 1, −0.13)", "conduction_bottom_at": "Γ", "valence_spin_splitting_meV": 27, "valence_spin_splitting_coefficient_α_eV_Å": 0.19, "conduction_spin_splitting_meV": 0, "conduction_spin_splitting_coefficient_α_eV_Å": "under 0.05"}, "ground_state": {"method": "r²SCAN", "program": "dft", "energy_above_hull_meV_per_atom": 35, "magnetic_order": "none"}, "notes_on_the_results": {"notes": ["Without the coupling, neither edge is a threefold level that lies clear of the other bands, so no split-off energy is given.", "Spins at the valence edge: the band's two branches lie 27 meV apart. The edge lies 0.155 Å⁻¹ from the zone-boundary point k = (0, 1, 0), where time reversal makes them meet, and 7.9 meV higher than the band there. Near that point they part by 2αk, with a linear coefficient α of 0.19 eV Å roughly along [3 0 2] and next to nothing across it. The edge's offset is partly in a direction with less splitting, and parts the levels only as 0.078 Å⁻¹ would at the largest α. The spins keep mostly to one axis, along [0 1 0]. Their component along it makes up 98% of their squared length, with each direction of k weighted by its splitting squared. Rashba's pattern makes up 36% of the spins' squared length, with the same weights.", "Spins at the conduction edge: the band's two branches lie within 1 meV of each other. Near Γ they have no splitting that is linear in k, or one with a coefficient under 0.05 eV Å. The fit gives about 0.020, which is too small to be resolved here."]}, "run_times": {"this_property": ["r²SCAN+SOC single point with band energies (10 atoms, 75 k-points, with a search for the band edges over many further k-points): 34 s on 16 vCPUs (Intel Xeon)."]}}